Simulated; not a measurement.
{"formula": "Ba3Al2N4", "space_group": "Pnna", "property": "vacancy", "of": {"defect": "Ba vacancy", "site": ["Ba", "8e", 0.1174, 0.156, 0.4144], "charge": 0}, "method": {"name": "r²SCAN supercell, relaxed in a fixed cell", "program": "dft", "known_error": "In 25 pure metals the vacancy's energy was 0.3 eV from the measured one on average and up to 1.1 eV off, and five vacancies other than O's in compounds with a gap were 0.2 to 1.1 eV too low; no alloy or metallic compound was checked, and of magnetic compounds only two oxides, whose O vacancies were 0.3 and 0.9 eV too high."}, "notes": ["It is in a supercell of 72 atoms that repeats every 11.8 Å.", "In the compound the chemical potential of Ba is at most its element's, and wherever it is lower, the vacancy costs less by as much.", "Only the neutral defect was calculated, though in a crystal with a gap a charged one may cost less.", "An element's sites are numbered in the order in which the structure lists them.", "The remaining notes are on the crystal's structure and ground state.", "The gap in r²SCAN is typically 20 to 30% too narrow, by our tests."], "caution": "Some of these results are doubtful; see the notes after them.", "structure": {"cell": {"a": 6.208, "b": 10.192, "c": 10.07}, "sites": [["Ba", "4c", 0.25, 0, 0.0925], ["Ba", "8e", 0.1174, 0.156, 0.4144], ["Al", "4c", 0.25, 0, 0.7682], ["Al", "4d", 0.6736, 0.25, 0.25], ["N", "8e", 0.0354, 0.0991, 0.6721], ["N", "8e", 0.1436, 0.6452, 0.633]], "relaxed_in": "r²SCAN", "starting_structure": "a calculated one from the Materials Project"}, "values": {"formation_energy_with_its_atom_put_in_its_element_eV": 3.63, "the_same_with_no_atom_moved_eV": 5.28, "element_as": "bcc Ba (space group Im-3m)", "change_of_net_moment_muB": 0.0}, "ground_state": {"method": "r²SCAN", "program": "dft", "energy_above_hull_meV_per_atom": 0, "magnetic_order": "none"}, "notes_on_the_results": {"notes": ["Of the sites that DFT relaxed, the cheapest is Ba2.", "Relaxing moves the nearest atoms: 4 N by 0.13 Å outwards on average. The only distance that shortens by 0.4 Å or more, to under 3.6 Å, is Ba–N, from 3.34 to 2.79 Å. One further Ba atom moves by 0.6 Å.", "The crystal's gap in r²SCAN is 2.03 eV, and the vacancy leaves 2.0 holes in the valence band or near it. Electrons or holes crowd the band of so small a cell, and an estimate of that, 0.27 eV, has been taken off the energy. Even so, the vacancy's energy can lie 0.5 eV from a lone one's.", "Many real oxides, nitrides and halides trap a hole on one or two anions beside a cation's vacancy, and a functional without exact exchange tends to spread it. So such a vacancy's empty levels may lie much deeper in the gap, and nothing here shows that it is a shallow acceptor.", "One Ba lies 7.3 Å away, about as far as the supercell reaches, yet its bond to one N, which is 6.4 Å from the defect, goes from 2.90 to 3.02 Å. So the distortion may be that of the defect and its copies together, and a lone one's may differ. A learned potential (PET-OMat) gave DFT its first guesses, and found no other low minimum by pushing the atoms around this vacancy. From the undistorted crystal, DFT reached the same energy. Five further starting structures for DFT had a new bond between two of the vacancy's anions. Those gave no clearly lower form. Also relaxed: Ba1, 0.03 eV higher (its largest move is Ba's 0.64 Å and its shortest new contact is Ba–N at 2.90 Å); Ba2 from a starting structure with bonded anions, 1.30 eV higher (its largest move is N's 1.88 Å and its shortest new contact is N–N at 1.57 Å)."]}, "run_times": {"this_property": ["The learned potential PET-OMat, relaxations of a supercell with a vacancy (71 atoms, 2 defect positions): 81 s on 16 vCPUs (AMD EPYC).", "r²SCAN relaxation in a fixed cell, 14 runs (4 k-points): from 18 s (71 atoms, 4 steps) to 87 s (71 atoms, spin-polarised, 8 steps) on 16 vCPUs (AMD EPYC), summing to 7.6 min.", "r²SCAN single point, 22 runs (71 atoms): from 15 s (4 k-points) to 74 s (16 k-points, spin-polarised) on 16 vCPUs (AMD EPYC), summing to 9.8 min.", "r²SCAN single point, 2 runs (36 atoms): 16 s (8 k-points) and 30 s (32 k-points) on 4 vCPUs (AMD EPYC).", "Together these used 5.1 vCPU-hours.", "Its runs, timed or not, include those on the perfect crystal, but not any shared ones behind its element's energy."]}}